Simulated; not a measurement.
{"property": "binding of a point defect to a dislocation", "host": "AlSb", "host_structure": "zinc-blende", "dislocation": "30° Shockley partial", "burgers_vector": "1/6⟨112⟩, 2.52 Å long", "line": "⟨110⟩", "glide_plane": "{111}", "core": "Sb core", "form": "glide set, with its core atoms paired along the line", "defect": "As in place of Al", "series": ["Substitutes for Al, and its vacancy, at the 30° Shockley partial (Sb core) in AlSb, by defect", "As in place of Al at the dislocations of AlSb, by dislocation"], "definition": "The defect's energy in the perfect crystal less that at its best place found at the core, each over the same cell without it, so that a positive value means attraction. The defect is defined by the atoms added and removed, and may take any shape. The main value has the Fermi level at the middle of each method's own gap, and on each side the charge that HSE06 makes stable there, among those found. The cores' own bands keep their filling. The guest has left its site and is bonded to Al, as when it changes places with a neighbour, both at the core and in the perfect crystal. No start had the guest and that neighbour far apart, which may be lower still.", "cell": "A periodic cell of 576 atoms, 17.5 Å long along the line, has two straight dislocations of opposite sign, joined by a ribbon of intrinsic stacking fault. Each lies 21 Å from the nearest other, and the cell was strained to cancel its mean stress, except along the line. The two cores are chemically unlike, and can carry opposite charges, which shifts each one's electrostatic potential. One dislocation takes the defect.", "method": "Plane-wave PAW DFT in our DFT code, at 0 K, with no vibrations or spin–orbit coupling. Every run has a cutoff of 330 eV (the middle of its fade, and below the program's default for many elements), with our DFT code's larger frozen core for Sb, and Gaussian smearing of 0.01 eV. r²SCAN relaxed the structures, at its own lattice. The values in HSE06 and a dielectric-dependent r²SCAN hybrid (9.7% exact exchange, which is 1/ε∞ in r²SCAN) are single points on those. Each supercell's energy follows our DFT code's search for lower electronic states, magnetic ones included. The reference is a perfect supercell of 576 atoms with the same length along the line. Forces are under 0.02 eV/Å, at the k-point (¼, ¼, ¼). Charged cells have Kumagai and Oba's correction, with r²SCAN's static permittivity (a mean of 11.6), and the two cells are aligned by the potential at the atoms farthest from the cores. A charge counts only where our own test finds its carriers bound to the defect, and not spread through the cell or along a core. A carrier that only a hybrid's own relaxation would trap is missed.", "search": "At the core the learned potential PET-MAD made 68 relaxations, from unlike sites and from random leaps. At each charge of the main search another learned potential relaxed 48 starts. DFT relaxed 58 structures: the lowest of those and some sites picked for their strain or bonding, and at other charges its own lowest and some with a bond opened, and some for their likeness to the crystal's best, and some in which the guest had changed places with a neighbour, on selected bonds only. The perfect crystal was searched likewise, with 27 in DFT.", "known_errors": "This kind of calculation missed its small check against measurements. In Si, r²SCAN binds neutral O 44% and neutral B 90% more strongly than measured, and neutral Au 53% more weakly, though measurements average over sites. A weaker check of sites, mostly against images of nitride alloys, passed with 9 of 10: in eight cases in GaN, AlN and diamond (four from one experiment) r²SCAN puts the solute on the observed side of the core, as its size alone would, and in GaN it picks the dislocation that gathers more Al, but not the one that gathers more Mg. Binding energies in other hosts, and the charge levels, are unchecked. In 15 repeats, a cell with 1.8 times the atoms changed r²SCAN's binding by 0.025 eV (3%) on average, and by up to 0.08 eV (20%) for a charged dopant in GaAs. In 5, a longer line changed it by 0.016 eV (1%) on average. In 29 random cases, two searches from different seeds, one twice as wide and neither with exchanges of atoms, gave main values within 0.05 eV in 25. For a vacancy and an interstitial in SiC they differed by 0.6 and 0.7 eV (19 and 66%). In 6 cases the energy at some charge differed by over 0.1 eV, so the other charges and the levels are less sure. On 67 bindings in 14 semiconductors, r²SCAN in VASP differed by 0.024 eV (2%) on average, and at most by 0.18 eV (43%), for Cu in InP. That leaves out five in which VASP ended in another spin state, and those in which it gave no value. In 58 tests of r²SCAN, PBEsol and RPBE on small cells, these settings gave forces within 0.5% of those at 600 eV with the default cores.", "charge": {"at_the_core": 0, "in_the_perfect_crystal": 0}, "binding_energy_eV": {"r²SCAN": 0.78, "HSE06": 0.81, "dielectric-dependent r²SCAN hybrid": 0.81}, "by_charge": {"+2": {"r²SCAN at the core": "4 Sb at 2.67–2.76 Å, 0.0 μB, but not stable while the clean core is neutral, so the core itself may hold these carriers", "r²SCAN in the perfect crystal": "3 Al + 1 Sb at 2.56–2.70 Å, 0.0 μB"}, "+1": {"r²SCAN at the core": "4 Sb at 2.67–2.91 Å, 1.0 μB, but not stable while the clean core is neutral, so the core itself may hold these carriers", "r²SCAN in the perfect crystal": "3 Al + 1 Sb at 2.50–2.84 Å, 1.0 μB"}, "0": {"r²SCAN at the core": "3 Al + 1 Sb at 2.44–2.83 Å, 0.0 μB", "r²SCAN in the perfect crystal": "3 Al + 1 Sb at 2.45–2.94 Å, 0.0 μB", "binding_eV": {"r²SCAN": 0.78, "HSE06": 0.81}}, "−1": {"r²SCAN at the core": "3 Al + 1 Sb at 2.43–2.80 Å, 1.0 μB", "r²SCAN in the perfect crystal": "3 Al + 1 Sb at 2.43–2.86 Å, 1.0 μB", "binding_eV": {"r²SCAN": 1.4}}, "−2": {"r²SCAN at the core": "3 Al + 1 Sb at 2.43–2.76 Å, 0.0 μB", "r²SCAN in the perfect crystal": "3 Al + 1 Sb at 2.41–2.93 Å, 0.0 μB", "binding_eV": {"r²SCAN": 2.27, "HSE06": 2.23}}, "−3": {"r²SCAN at the core": "3 Al + 1 Sb at 2.43–2.72 Å, 1.0 μB, but not stable while the clean core is neutral, so the core itself may hold these carriers", "r²SCAN in the perfect crystal": "not calculated"}}, "charge_levels": {"about": "Transitions between the charges that count, in eV above the perfect crystal's valence edge, so with no shallow, hydrogen-like ones. HSE06 has only the charges that r²SCAN makes stable, or nearly so, in or near its gap, at the core or in the crystal. The core's are given only within the window in which the clean core stays neutral, as judged by the clean array's bands and by opening a bond to trap two carriers.", "r²SCAN": {"crystal's_gap": 1.52, "in_the_perfect_crystal": {"+2/+1": 0.12, "+1/0": 0.53, "0/−2": 1.43}, "window": [0.14, 0.78], "at_the_core": {"0/−2": 0.69}, "binding_eV_with_the_Fermi_level_at_the_window's_ends": [0.39, 0.96]}, "HSE06": {"crystal's_gap": 1.79, "in_the_perfect_crystal": {"+2/+1": 0.35, "+1/0": 0.73, "0/−2": 1.63}, "window": [0.14, 1.01], "at_the_core": {"0/−2": 0.92}, "binding_eV_with_the_Fermi_level_at_the_window's_ends": [0.0, 1.0]}}, "by_place": {"about": "r²SCAN's binding at each unlike place that it relaxed, with the charge 0 there and in the perfect crystal. In the crystal the guest has changed places with a neighbour, so a place where it has kept its site is omitted, unless that is the best. Where the guest has left its site, x and y are its own, and the volume is that site's.", "columns": ["x from the core's middle (Å)", "y", "the clean site's volume (% over the crystal's)", "nearest atoms", "binding (eV)"], "rows": [[-3.9, -0.9, 6.5, "3 Al + 1 Sb at 2.44–2.83 Å", 0.78], [3.7, -0.9, 7.0, "3 Al + 1 Sb at 2.44–2.80 Å", 0.77], [2.2, 2.5, 5.0, "3 Al at 2.43–2.45 Å", 0.75], [-0.3, -1.1, 7.0, "2 Al + 2 Sb at 2.45–2.91 Å", 0.72], [0.0, -1.1, 6.5, "2 Al + 2 Sb at 2.45–2.88 Å", 0.71], [-4.0, -1.2, 6.5, "3 Al + 1 Sb at 2.44–2.88 Å", 0.57], [0.6, 6.5, 5.0, "3 Al + 1 Sb at 2.50–2.81 Å", 0.48], [-2.1, 2.9, 6.5, "3 Al + 1 Sb at 2.51–2.80 Å", 0.42], [1.9, 2.8, 7.0, "3 Al + 1 Sb at 2.51–2.76 Å", 0.41], [1.5, -4.7, 0.1, "3 Al + 1 Sb at 2.40–2.89 Å", 0.23], [1.2, -4.6, -0.3, "3 Al + 1 Sb at 2.50–2.69 Å", 0.1]]}, "structures_in_r²SCAN": {"about": "Of the main states. Atoms are given in Å from the guest, with z along the line, and at the core y normal to {111}. The crystal's nearest neighbours are 2.68 Å apart. A Löwdin charge depends on its basis, and suits only a comparison of the two places.", "clean_core": {"period_ang": 8.74, "in_8.74_ang_of_line": {"rings_of_3_4_5_or_7_atoms": {"5": 3}, "atoms_without_their_four_usual_neighbours": {"Sb bonded to 3 Al and 1 Sb": 2}}, "shortest_and_longest_bonds_ang": {"Al–Sb": [2.63, 2.77], "Sb–Sb": [2.93, 2.93]}, "least_and_greatest_bond_angle_deg": [92, 124]}, "at_the_core": {"ang_from_the_core's_middle": 4.0, "side": "the extra half-plane's (compressed)", "clean_site's_Voronoi_volume_percent_over_the_crystal's": 6.5, "clean_site's_neighbours": {"Sb": 4}, "nearest_atoms": "3 Al + 1 Sb at 2.44–2.83 Å", "ang_off_its_site": 3.15, "host_atoms_that_moved_over_0.3_bonds": 1, "Lowdin_charge_e": -0.32, "moment_added_to_the_cell_muB": 0.0, "shape": "The guest has left its site and is bonded to Al, as when it changes places with a neighbour. The clean site is the one that it has left.", "atoms": ["As 0.00 0.00 0.00", "Al -2.26 0.90 -0.06", "Al 1.22 0.89 1.98", "Al 0.01 -2.49 -0.34", "Sb 1.65 0.68 -2.19", "Sb -2.02 3.58 0.12", "Sb -3.62 0.02 2.05", "Sb 0.02 0.01 4.17", "Sb 1.22 -3.59 1.74", "Sb -3.53 0.02 -2.28", "Sb 3.67 -0.17 2.16", "Sb -2.46 -3.54 -0.34", "Sb 1.83 3.59 -1.99", "Al 0.52 4.47 0.21", "Sb 1.26 -3.48 -2.58", "Sb 0.14 0.02 -4.61", "Sb 1.79 3.53 2.38", "Al 0.00 -2.68 3.96"]}, "in_the_perfect_crystal": {"nearest_atoms": "3 Al + 1 Sb at 2.45–2.94 Å", "ang_off_its_site": 3.13, "host_atoms_that_moved_over_0.3_bonds": 1, "Lowdin_charge_e": -0.35, "moment_added_to_the_cell_muB": 0.0, "relaxation_volume_from_the_cell's_pressure_ang3": 5.6, "shape": "The guest has left its site and is bonded to Al, as when it changes places with a neighbour.", "atoms": ["As 0.00 0.00 0.00", "Al 2.24 0.96 0.26", "Al -0.16 -2.43 0.26", "Al -1.36 0.96 -1.79", "Sb -1.41 1.00 2.38", "Sb -0.21 0.15 -4.05", "Sb 1.06 -3.45 -1.87", "Sb 3.61 0.15 -1.87", "Sb 3.51 0.16 2.49", "Sb 1.02 -3.36 2.50", "Sb 2.26 3.66 0.36", "Sb -2.70 -3.35 0.36", "Sb -1.47 3.66 -1.78", "Sb -3.94 0.16 -1.78", "Al 3.57 -2.53 -1.85", "Al -0.21 -2.53 -4.03", "Al 2.31 1.04 -4.03"]}}, "run_times": ["r²SCAN relaxation of the host alone in the dipole's cell, with a search for lower electronic states, in our DFT code (576 atoms): 37 s on one H100.", "a search of a defect's sites and shapes, with the learned potential PET-MAD, 2 runs (576 atoms): 186 to 228 s each on 16 vCPUs (AMD EPYC).", "r²SCAN relaxation of the defect in the dipole's cell, with a search for lower electronic states, in our DFT code, 58 runs (576 atoms): 39 to 219 s each on one H100.", "relaxations with a learned potential, and not DFT, 11 runs (576 atoms): 4 to 30 s each on one shared H100.", "r²SCAN relaxation of the host after the guest has left, in the dipole's cell, with a search for lower electronic states, in our DFT code, 6 runs (576 atoms): 43 to 61 s each on one H100.", "HSE06 single point of the defect in the dipole's cell, with a search for lower electronic states, in our DFT code, 4 runs (576 atoms): 78 to 90 s each on one H100.", "HSE06 single point of the host alone in the dipole's cell, with a search for lower electronic states, in our DFT code (576 atoms): 66 s on one H100.", "r²SCAN relaxation of carriers that the clean core traps, in the dipole's cell, with a search for lower electronic states, in our DFT code, 2 runs (576 atoms): 40 to 42 s each on one H100.", "HSE06 single point of carriers that the clean core traps, in the dipole's cell, with a search for lower electronic states, in our DFT code (576 atoms): 70 s on one H100.", "dielectric-dependent r²SCAN hybrid single point of the defect in the dipole's cell, with a search for lower electronic states, in our DFT code (576 atoms): 104 s on one H100.", "dielectric-dependent r²SCAN hybrid single point of the host alone in the dipole's cell, with a search for lower electronic states, in our DFT code (576 atoms): 89 s on one H100.", "r²SCAN relaxation of the host alone in the perfect supercell, with a search for lower electronic states, in our DFT code (576 atoms): 31 s on one H100.", "r²SCAN relaxation of the defect in the perfect supercell, with a search for lower electronic states, in our DFT code, 27 runs (576 atoms): 37 to 147 s each on one H100.", "HSE06 single point of the defect in the perfect supercell, with a search for lower electronic states, in our DFT code, 5 runs (576 atoms): 72 to 81 s each on one H100.", "HSE06 single point of the host alone in the perfect supercell, with a search for lower electronic states, in our DFT code (576 atoms): 67 s on one H100.", "dielectric-dependent r²SCAN hybrid single point of the defect in the perfect supercell, with a search for lower electronic states, in our DFT code (576 atoms): 106 s on one H100.", "dielectric-dependent r²SCAN hybrid single point of the host alone in the perfect supercell, with a search for lower electronic states, in our DFT code (576 atoms): 93 s on one H100."]}